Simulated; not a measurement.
{"material": "amorphous In₈₅Ge₁₅ oxide", "family": "amorphous oxide semiconductors", "design": {"base": "In", "second": "Ge", "second_percent": 15, "third": null, "third_percent": 0, "fourth": null, "fourth_percent": 0}, "nominal_atomic_percent": {"Ge": 5.83, "In": 33.01, "O": 61.17}, "method": "One cell of this glass, which learned potentials quenched from the melt and DFT then relaxed. One cell's values scatter about the glass's. Springs kept the hot anions from pairing. So fast a quench leaves more disorder than a real glass has, and the composition may really crystallise or unmix. VASP then calculated the cells in r²SCAN+rVV10 at one k-point, without spin. A cell counts as relaxed if no force is over 0.15 eV/Å. A learned potential proposes how the ions follow a strain or a field, and directions in which it slides are pinned. That can leave one cell's modulus a fifth too high. The moduli are Voigt's averages, an upper bound. Neighbours are counted within 1.32 times the cation's usual distance to its three nearest anions, and their means are over the cations. The mean bond length averages each kind of bond's median. The formation energy is from the elements' crystals and molecules, whose runs had their own cutoff and k-meshes, with no correction. The electrons' responses are plain r²SCAN's. ε∞ is from our DFT code, by perturbation theory on a 3×3×3 mesh, with the cells as VASP had relaxed them. The ions' part of κ is VASP's, with Born charges from a finite field at one k-point. The spectrum is VASP's, of independent electrons on a 3×3×3 mesh, with the empty bands raised by HSE06's shift. Tauc's line is fitted where α is 30,000 to 200,000 per cm, and no gap is given where it ends well below the cells' lowest transitions. The index is at 633 nm, from our DFT code's ε∞, with that spectrum's dispersion.", "check_against_measurements": {"summary": "Against measurements on dense films and bulk glasses of oxides and oxynitrides, this method's mean error, and its root-mean-square error in a change, were: density 1% low and 5% (45 cases); Young's modulus 18% low and 21% (29 cases); index 1% high and 3% (34 cases); dielectric constant κ 3% low and 37% (76 cases); Tauc gap 13% low and 23% (31 cases, and 1 with no value). Over amorphous materials of all sorts, they were 1% high and 2% for 50 bond lengths, and 1% high and 13% for 53 coordination numbers. No formation energy or thermal conductivity was compared. Those cases had ε∞ from VASP's finite field at one k-point, so the index and κ with our DFT code's ε∞ haven't been compared with measurements.", "properties": {"density": {"bar": "met", "least_change_taken_as_resolved": "12%"}, "Young's modulus": {"bar": "missed, with an error in a change of 21% (23% among films), against a bar of 11% and 64% for predicting no change", "least_change_taken_as_resolved": "26%"}, "refractive index": {"bar": "missed, with an error in a change of 4.1% among films, against a bar of 3.5% and 19% for predicting no change", "least_change_taken_as_resolved": "7%"}, "dielectric constant κ": {"bar": "missed, with an error in a change of 37% (45% among films), against a bar of 15% and 90% for predicting no change", "least_change_taken_as_resolved": "57%"}, "mean bond length": {"bar": "missed, with an error in a change of 2.7% among films, against a bar of 2% and 22% for predicting no change", "least_change_taken_as_resolved": "4%"}, "mean coordination number": {"bar": "missed, with an error in a change of 13% (15% among films), against a bar of 10% and 69% for predicting no change", "least_change_taken_as_resolved": "17%"}}}, "atoms_in_the_cell": {"Ge": 6, "In": 34, "O": 63}, "density_g_per_cm3": 6.542, "youngs_modulus_gpa": 110.11, "mean_coordination": 5.525, "mean_bond_length_angstrom": 2.115, "formation_energy_ev_per_atom": -1.784, "static_dielectric_constant": 16.13, "refractive_index": 2.139, "bulk_modulus_gpa": 125.018, "shear_modulus_gpa": 40.685, "electronic_dielectric_constant": 4.313, "hse06_gap_between_levels_at_gamma_ev": 2.331, "failures": [], "structure_from_the_learned_potential": {"cubic_cell_side_angstrom": 11.097, "positions_angstrom": {"Ge": [[6.132, 8.786, 1.689], [6.594, 7.072, 7.849], [2.503, 8.348, 3.717], [4.065, 0.707, 10.548], [6.263, 4.209, 4.879], [0.591, 4.931, 0.268]], "In": [[0.782, 0.25, 0.173], [0.519, 10.678, 3.493], [7.096, 0.972, 9.491], [3.911, 5.809, 5.96], [10.86, 3.805, 6.106], [8.599, 0.213, 1.65], [10.012, 6.295, 9.12], [10.908, 7.794, 1.243], [6.022, 2.36, 2.143], [8.758, 8.737, 3.849], [4.484, 9.184, 8.484], [2.454, 3.073, 8.231], [2.519, 6.233, 9.23], [1.055, 5.434, 3.433], [4.658, 5.778, 2.672], [6.082, 5.723, 10.626], [8.927, 3.034, 11.074], [8.796, 9.404, 7.066], [8.926, 6.276, 5.698], [10.382, 1.182, 8.036], [2.919, 8.684, 0.644], [5.865, 9.297, 5.218], [8.067, 8.748, 10.105], [2.931, 2.792, 4.59], [0.737, 7.649, 6.097], [2.841, 10.73, 5.944], [3.56, 0.186, 2.692], [3.359, 3.672, 0.227], [0.015, 2.469, 2.493], [0.998, 9.495, 8.884], [8.491, 5.209, 2.194], [7.928, 3.612, 7.635], [8.338, 1.236, 4.748], [5.269, 1.697, 6.564]], "O": [[6.045, 7.063, 1.27], [6.306, 2.376, 8.2], [10.674, 5.646, 1.767], [4.734, 3.801, 5.775], [6.196, 8.05, 9.356], [4.832, 7.238, 7.34], [6.878, 4.045, 3.226], [0.931, 7.505, 3.097], [1.406, 1.026, 1.957], [3.925, 9.538, 4.348], [4.933, 4.134, 1.449], [10.65, 10.26, 7.399], [6.864, 5.479, 8.601], [9.983, 9.534, 2.377], [7.114, 7.905, 6.303], [7.209, 0.818, 3.005], [0.819, 0.53, 9.269], [7.959, 10.287, 5.316], [1.31, 9.368, 4.939], [4.535, 1.765, 3.661], [3.457, 7.444, 2.394], [6.7, 8.848, 3.352], [3.615, 2.224, 9.751], [7.262, 1.661, 0.37], [10.022, 0.903, 3.544], [5.528, 5.928, 4.539], [7.674, 4.757, 0.341], [9.815, 8.175, 5.629], [8.556, 7.606, 8.269], [6.783, 2.437, 5.381], [3.203, 1.78, 6.62], [8.859, 2.281, 9.094], [1.759, 4.238, 9.996], [0.627, 7.378, 8.22], [1.23, 6.558, 11.044], [3.026, 4.81, 3.86], [7.478, 9.597, 0.826], [8.195, 10.428, 8.874], [9.431, 7.417, 10.861], [7.472, 4.861, 5.988], [2.145, 9.674, 2.416], [2.617, 9.578, 7.589], [0.656, 2.647, 7.463], [11.049, 5.749, 5.294], [4.329, 1.446, 1.027], [4.715, 9.739, 1.392], [2.795, 10.68, 10.8], [9.601, 5.03, 7.453], [5.086, 10.596, 6.678], [9.336, 2.252, 6.352], [0.767, 3.374, 4.259], [4.142, 5.378, 10.277], [1.473, 3.899, 1.451], [10.039, 1.167, 0.534], [9.316, 3.299, 2.05], [10.288, 4.56, 10.349], [8.636, 6.653, 3.626], [3.176, 8.146, 9.784], [0.682, 9.242, 11.027], [5.26, 10.943, 9.603], [2.636, 5.054, 7.459], [2.126, 0.767, 4.377], [2.587, 7.212, 5.177]]}}, "structure_relaxed_by_dft": {"cubic_cell_side_angstrom": 11.072, "positions_angstrom": {"Ge": [[6.11, 8.768, 1.68], [6.579, 7.056, 7.841], [2.501, 8.336, 3.711], [4.064, 0.695, 10.513], [6.243, 4.197, 4.877], [0.601, 4.922, 0.28]], "In": [[0.782, 0.259, 0.166], [0.51, 10.649, 3.482], [7.093, 0.971, 9.476], [3.9, 5.799, 5.953], [10.832, 3.807, 6.098], [8.576, 0.215, 1.647], [9.991, 6.278, 9.11], [10.879, 7.784, 1.246], [6.014, 2.36, 2.134], [8.731, 8.726, 3.84], [4.47, 9.16, 8.46], [2.437, 3.062, 8.211], [2.506, 6.22, 9.194], [1.065, 5.432, 3.437], [4.661, 5.764, 2.671], [6.047, 5.653, 10.621], [8.918, 3.027, 11.058], [8.784, 9.387, 7.048], [8.907, 6.269, 5.686], [10.358, 1.171, 8.01], [2.906, 8.649, 0.64], [5.847, 9.268, 5.21], [8.055, 8.727, 10.088], [2.919, 2.784, 4.589], [0.737, 7.646, 6.094], [2.826, 10.71, 5.933], [3.541, 0.198, 2.675], [3.352, 3.642, 0.224], [0.023, 2.471, 2.499], [0.997, 9.473, 8.862], [8.476, 5.206, 2.19], [7.911, 3.62, 7.638], [8.314, 1.237, 4.74], [5.258, 1.686, 6.576]], "O": [[6.028, 7.042, 1.252], [6.29, 2.385, 8.202], [10.659, 5.627, 1.771], [4.715, 3.796, 5.789], [6.185, 8.062, 9.326], [4.811, 7.219, 7.327], [6.853, 4.044, 3.215], [0.926, 7.497, 3.084], [1.417, 1.034, 1.946], [3.917, 9.52, 4.338], [4.952, 4.151, 1.401], [10.645, 10.233, 7.367], [6.839, 5.456, 8.589], [9.956, 9.519, 2.363], [7.097, 7.88, 6.283], [7.183, 0.81, 3.004], [0.829, 0.541, 9.239], [7.931, 10.272, 5.31], [1.302, 9.353, 4.93], [4.521, 1.781, 3.639], [3.457, 7.425, 2.388], [6.674, 8.816, 3.346], [3.611, 2.207, 9.709], [7.244, 1.663, 0.377], [9.999, 0.902, 3.54], [5.521, 5.931, 4.54], [7.673, 4.742, 0.336], [9.796, 8.167, 5.614], [8.54, 7.586, 8.252], [6.75, 2.422, 5.365], [3.192, 1.763, 6.612], [8.848, 2.273, 9.078], [1.743, 4.216, 9.972], [0.627, 7.354, 8.214], [1.251, 6.554, 11.033], [3.034, 4.792, 3.845], [7.464, 9.58, 0.825], [8.21, 10.412, 8.859], [9.404, 7.391, 10.857], [7.469, 4.843, 5.972], [2.133, 9.656, 2.4], [2.601, 9.529, 7.558], [0.654, 2.624, 7.426], [11.024, 5.747, 5.284], [4.317, 1.459, 1.012], [4.696, 9.732, 1.379], [2.79, 10.641, 10.761], [9.588, 5.021, 7.448], [5.071, 10.563, 6.675], [9.304, 2.26, 6.338], [0.767, 3.374, 4.261], [4.124, 5.32, 10.194], [1.494, 3.887, 1.464], [10.021, 1.178, 0.54], [9.285, 3.288, 2.075], [10.266, 4.551, 10.338], [8.615, 6.646, 3.615], [3.182, 8.116, 9.76], [0.659, 9.228, 10.994], [5.268, 10.911, 9.572], [2.595, 5.042, 7.424], [2.11, 0.773, 4.365], [2.574, 7.186, 5.159]]}}, "run_times": ["r²SCAN response to a field in our DFT code, 4 runs (103 atoms): 29 to 34 s each on one H100."]}